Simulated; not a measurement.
{"formula": "CdSiSb2", "space_group": "I-42d", "property": "point defect", "of": {"defect": "Pm on Cd's site"}, "method": {"name": "HSE06 supercell at one k-point, with the atoms held where r²SCAN+rVV10 left them after a search in PBEsol, and corrected for its size, with the 4f electrons of Pm held in the core, as many as Pm³⁺ has", "program": "VASP 6.6.1, with our DFT code for the band gap and the permittivities, our DFT code for the step to the valence-band top, our DFT code for the search for higher spins, and pydefect 0.10.1 for the correction", "known_error": "This sort of defect wasn't checked systematically, but donors' levels deeper than 0.1 eV were 0.3 eV from measured ones on average, and anion vacancies' 0.5 eV; any level at which the 4f shell of Pm gains or loses an electron is missing, and so is any charge that needs one. Any check of this hybrid's levels against measurement, here or in the notes, used r²SCAN's step from the supercell's highest filled level to the valence-band top. None was repeated with the hybrid's own step, which is used here. That step is calculated in our DFT code, and is taken to be the same in VASP."}, "notes": ["Charges from +1 to −3 were calculated, in a supercell of 48 atoms whose images lie 11.6 Å apart. There, at one mean-value k-point, away from Γ, VASP relaxed 20 defect structures with PBEsol, and then, with r²SCAN+rVV10, the best at each charge that the defect held. A relaxation stops, often at its first step in the second functional, once it is predicted to gain under 4 meV more in the first or 8 meV in the second, and that gain is counted. One that runs out of steps may have up to 50 meV left. The size correction (after Kumagai and Oba) uses a static permittivity of 16.0.", "The 4f electrons of Pm are held in the core, so any band edge, level or trapping that they would bring is left out.", "This Pm has its usual valence at a charge of +1, so at −1 the last electrons may be trapped on the host's atoms beside it. Only the nearest neighbours are listed, so longer bonds may be left out.", "The remaining notes are on the crystal's structure and ground state.", "Without spin–orbit coupling, a narrow gap in r²SCAN+rVV10 of a compound of Sb, Te, Hg or Tl can be too wide as well as too narrow.", "With spin–orbit coupling a gap in r²SCAN+rVV10 is usually too narrow, so it needn't be nearer the real one than the gap without."], "caution": "Some of these results are doubtful; see the notes after them.", "structure": {"cell": {"a": 6.318, "c": 11.984}, "sites": [["Cd", "4a", 0, 0, 0], ["Si", "4b", 0, 0, 0.5], ["Sb", "8d", 0.2788, 0.25, 0.125]], "relaxed_in": "r²SCAN+rVV10", "starting_structure": "a calculated one from the Alexandria database"}, "values": {"host_band_gap_eV": 0.94, "stable_charges": [1, -1], "further_charges_may_be_stable": true, "transition_levels": [{"charges": "+1/-1", "above_valence_band_eV": 0.88, "below_conduction_band_eV": 0.06}]}, "ground_state": {"method": "r²SCAN+rVV10", "program": "our DFT code", "energy_above_hull_meV_per_atom": 79, "magnetic_order": "none"}, "notes_on_the_results": {"notes": ["VASP then ran HSE06 on five of the defect's structures and on the perfect cell, with the atoms held. Those are the states that were stable in r²SCAN or might become so, and the hybrid hasn't tested any other charge. The valence-band top is the perfect cell's highest level, moved by HSE06's own step from its k-point to the true top, and the gap of 0.9 eV is HSE06's by our DFT code. These values leave out spin–orbit coupling, which narrows the ground state's gap by 0.14 eV. The step from the perfect cell's highest filled level to the valence-band top is 0.42 eV, by two HSE06 runs in our DFT code on r²SCAN+rVV10's structures: the perfect supercell at its one k-point, and the crystal's own cell on a k-mesh. Having only one k-point shifts that level, usually downwards through the exact exchange, and counting the step from it cancels that error.", "As the Fermi level rises through the gap, the defect's charge goes from +1 to −1. (+1/−1) lies 0.88 eV above the valence-band top and 0.06 eV below the conduction-band bottom. It takes more than one electron at once, but there the charge 0 lies 0.03 eV higher, so near that a negative U isn't shown.", "Counting from the valence-band top, the study from r²SCAN+rVV10's energies, in the same gap, has (+1/−1) at 0.77 eV.", "At a charge of +1, it has 5 Sb at 2.97 to 3.59 Å, 2 Si at 3.27 to 3.53 Å and 1 Cd at 3.36 Å, where Cd had 4 Sb at 2.80 Å, and lies 1.4 Å off the site. At a charge of −1, it has 1 Si at 2.95 Å, 5 Sb at 3.04 to 3.38 Å and 2 Cd at 3.46 to 3.58 Å, where Cd had 4 Sb at 2.80 Å, and lies 1.5 Å off the site, and one Sb atom has moved 1.3 Å away from the defect's site.", "Where a closed shell's last filled and first empty orbitals lay close in energy and were at least partly localised, our DFT code relaxed it in r²SCAN+rVV10 both without spin and as a triplet. For the charge of −1, where they lay 0.51 eV apart, the triplet lies 0.21 eV higher than the closed shell. Our DFT code then ran HSE06 on both spins, each held at its own structure in r²SCAN+rVV10. In HSE06 the triplet at −1 is 0.25 eV higher than the closed shell. At the closed shell's structure instead, the triplet lies 0.41 eV higher than the closed shell. No state with opposed spins and no net moment was sought.", "The level (+1/−1) lies so near the conduction-band bottom that the charge −1 may not be stable."]}, "run_times": {"this_property": ["Our DFT code, r²SCAN single point, 2 runs (8 atoms): 6 s (36 k-points) and 9 s (200 k-points) on 4 vCPUs (AMD EPYC).", "Our DFT code, r²SCAN single point with band energies, 2 runs (8 atoms, 5×5×5 k-mesh): 9 s (bands at 3 k-points) and 19 s (bands at 61 k-points) on 4 vCPUs (AMD EPYC).", "Our DFT code, HSE06 single point with band energies (8 atoms, 75 k-points, bands at 2 k-points): 62 s on 16 vCPUs (AMD EPYC).", "Our DFT code, r²SCAN single point with band energies (8 atoms, 75 k-points, bands at 4 k-points): 15 s on 4 vCPUs (Intel Xeon).", "Our DFT code, r²SCAN DFPT Γ-point phonons, permittivity and Born charges with their ground state (8 atoms, 200 k-points, further k-points of its own for the field's response): 1.9 min on 16 vCPUs (Intel Xeon).", "pydefect, finite-size charge corrections, 28 runs: 2 to 4 s each on 4 vCPUs, summing to 71 s.", "Our DFT code, r²SCAN+rVV10 relaxation of a supercell's atoms, to compare its spins, 2 runs (48 atoms, 1 k-point): 93 s (2 steps) and 5.9 min (spin-polarised, 4 steps) on 4 vCPUs (Intel Xeon).", "Our DFT code, HSE06 single point of a supercell, to compare its spins, 3 runs (48 atoms, 1 k-point): from 4.0 min to 11 min (spin-polarised) on 4 vCPUs (Intel Xeon), summing to 20 min.", "Our DFT code, HSE06 single point of the perfect supercell for the step to the valence-band top (48 atoms, 1 k-point): 27 s on 16 vCPUs (Intel Xeon).", "Our DFT code, HSE06 single point with band edges for the step to the valence-band top (8 atoms, 125 k-points): 28 s on 16 vCPUs (Intel Xeon).", "Its runs, timed or not, include those on the perfect crystal, and the semilocal search for the defect's structures."]}}